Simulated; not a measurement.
{"formula": "K2NbI8", "space_group": "C2/m", "property": "magnetic ground state among collinear orders", "method": {"name": "r²SCAN+rVV10", "program": "dft", "known_error": "On oxides and halides that come out as metals without a U in our tests, it told rightly whether a magnet has a net moment or is an antiferromagnet in 25 of 44, and gave moments to 32 of 38 that have no magnetic order. Its competing phases and elements may have used any of our builds. Put on one zero, their energies agreed within 0.13 meV per atom in nine of ten, but about one magnetic run in fifty ended in another state."}, "notes": ["The moments are spins alone, and a site's is that within a sphere whose radius is about 0.4 of its atom's shortest bond.", "The polarisation is averaged over about 0.1 eV.", "Without a U, r²SCAN+rVV10 can turn an insulating oxide or halide with moments into a metal.", "r²SCAN+rVV10 can give a metal moments that are too large, or that the real one lacks, and can choose the wrong order."], "caution": "Some of these results are doubtful; see the notes after them.", "values": {"magnetic_order": "ferromagnetic", "kind_of_order_is_decided_in_this_method": false, "net_moment_μB_per_formula_unit": 0.17, "magnetisation_T": 0.004, "site_moments_μB": {"Nb": 0.19}, "spin_polarisation_at_fermi_level_percent": 77, "list_of_orders": [{"order": "spins opposed in all of the Nb–Nb pairs at 9.18 Å", "energy_meV_per_magnetic_atom": -0.1}, {"order": "parallel spins", "energy_meV_per_magnetic_atom": 0}, {"order": "no moments", "energy_meV_per_magnetic_atom": 16.4}]}, "structure": {"cell": {"a": 14.244, "b": 11.615, "c": 6.454, "beta": 105.47}, "sites": [["K", "4i", 0.2834, 0, 0.9062], ["Nb", "2a", 0, 0, 0], ["I", "4i", 0.1719, 0, 0.3361], ["I", "4i", 0.4926, 0, 0.7404], ["I", "8j", 0.0776, 0.1702, 0.7964]], "relaxed_in": "r²SCAN+rVV10", "starting_structure": "a calculated one from the Alexandria database"}, "ground_state": {"method": "r²SCAN+rVV10", "program": "dft", "energy_above_hull_meV_per_atom": 111}, "notes_on_the_results": {"notes": ["By their coarse meshes of k-points, the list's energies can be several meV off.", "The magnetic order is undecided, since the lowest states are too close to rank with confidence. The values are for one of them.", "This is the lowest state found from 11 collinear starts. The list's distances and energies, per Nb, are from rougher runs with fewer k-points, on the structure relaxed from parallel spins. With the two compared states relaxed and with the full k-points, the best other state lies 0.4 meV per Nb higher.", "Its bands and formation energy have no values with spin–orbit coupling, since the further runs for that didn't find the crystal's magnetic state again.", "The sizes of their spin moments in μB with the coupling, and in brackets without it, are: Nb 0.19 (0.19), net 0.17 (0.17) per formula unit."]}}